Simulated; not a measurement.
{"formula": "Fe2B7", "space_group": "Pbam", "property": "pair of antisites", "of": {"defect": "B and Fe on each other's sites", "charge": 0}, "method": {"name": "r²SCAN supercell, relaxed in a fixed cell", "program": "dft", "known_error": "It wasn't checked against measurement; in our tests larger cells changed it by up to 0.52 eV, and may change it by more where the two atoms aren't neighbours or leave their sites."}, "notes": ["Those differ slightly, which adds to the error of any difference between the runs, and can by itself fail a check.", "Two nearby atoms of unlike elements, from among B and Fe, were exchanged in an antiferromagnetic supercell of 216 atoms that repeats every 8.6 Å, and all atoms were relaxed in the fixed cell.", "An element's sites are numbered in the order in which the structure lists them.", "The remaining notes are on the crystal's structure and ground state.", "The measured crystal that matches it was made under high pressure, and may be only metastable at normal pressure.", "r²SCAN puts the magnetic metals Cr, Fe and Co too low in energy beside many of their compounds, so one that has been made can seem unstable, most of all where that element is among its competing phases.", "r²SCAN can give a metal moments that are too large, or that the real one lacks, and can choose the wrong order."], "caution": "The crystal's structure or ground state is in some doubt; see the notes after the results.", "structure": {"cell": {"a": 10.579, "b": 16.985, "c": 2.867}, "sites": [["Fe", "4g", 0.0319, 0.2216, 0], ["Fe", "4g", 0.11, 0.9667, 0], ["Fe", "4h", 0.1784, 0.6215, 0.5], ["Fe", "4h", 0.2336, 0.3843, 0.5], ["B", "4g", 0.0573, 0.5537, 0], ["B", "4g", 0.1004, 0.4451, 0], ["B", "4g", 0.1383, 0.838, 0], ["B", "4g", 0.1444, 0.7195, 0], ["B", "4g", 0.2078, 0.1792, 0], ["B", "4g", 0.2125, 0.2884, 0], ["B", "4g", 0.2116, 0.5223, 0], ["B", "4h", 0.0254, 0.3992, 0.5], ["B", "4h", 0.0375, 0.0478, 0.5], ["B", "4h", 0.0445, 0.7008, 0.5], ["B", "4h", 0.0533, 0.8685, 0.5], ["B", "4h", 0.1082, 0.302, 0.5], ["B", "4h", 0.124, 0.1404, 0.5], ["B", "4h", 0.194, 0.0367, 0.5]], "relaxed_in": "r²SCAN", "starting_structure": "a measured one from the Crystallography Open Database"}, "values": {"energy_to_exchange_two_nearby_atoms_eV": 2.89}, "ground_state": {"method": "r²SCAN", "program": "dft", "energy_above_hull_meV_per_atom": 15, "magnetic_order": "antiferromagnetic", "kind_of_order_is_decided_in_this_method": false}, "notes_on_the_results": {"notes": ["The cheapest pair that stays exchanged is B2–Fe4 (2.26 Å), whose exchange takes 2.89 eV.", "The mean distance to the atoms that were nearest to each site goes from 1.76 to 2.06 Å with Fe on B2's site (4 B, which end at 1.94 to 2.23 Å) and from 2.06 to 1.75 Å with B on Fe4's site (3 B). The distances that shorten by 0.4 Å or more, to under 3.6 Å, are 1 Fe–Fe from 3.09 to 2.60 Å, 1 B–Fe from 2.82 to 2.24 Å, 1 B–Fe from 3.31 to 2.87 Å, 2 B–Fe from 3.90 to 3.41 Å, 2 B–Fe from 4.11 to 3.52 Å, 2 B–B from 3.40 to 2.85 Å and 3 more, which may include new bonds. In all, 1 B and 1 Fe move by 0.6 to 0.7 Å.", "The exchanged atoms' moments: Fe +1.8 μB, against +1.2 on its own site. Each is counted in a sphere whose size follows the atom's shortest bond, so part of a change can come from that. It has a net moment of 0.47 μB.", "A learned potential (PET-OMat) gave DFT its first guesses, and found no other low minimum by pushing the atoms around this pair, leaving aside any in which it goes back. Also relaxed: B1–Fe3 (2.24 Å), 0.30 eV higher; B6–Fe4 (2.18 Å), 0.83 eV higher; B12–Fe4 (1.93 Å), 0.92 eV higher; B3–Fe4 (2.12 Å), 0.97 eV higher; B1–Fe2 (3.82 Å), 1.02 eV higher; B11–Fe4 (2.27 Å), 1.07 eV higher; B7–Fe2 (2.11 Å), 1.10 eV higher; B5–Fe3 (2.11 Å), 1.30 eV higher; B14–Fe4 (3.94 Å) from a pushed guess, 3.72 eV higher; B10–Fe1 (4.72 Å) from a pushed guess, 3.88 eV higher; B14–Fe4 (3.94 Å) from its first guess, 3.93 eV higher; B10–Fe1 (4.72 Å) from its first guess, 3.95 eV higher. Part of that comparison is only on the relaxation's coarser k-points. The calculation didn't finish for B14–Fe4 (2.70 Å), which might be lower. B10–Fe1 (2.11 Å) doesn't count, since on relaxing one of the two atoms goes back to its own site. Further pairs were relaxed only with that potential, which puts B14–Fe3 (1.97 Å), B5–Fe1 (2.00 Å), B11–Fe2 (2.28 Å) and 51 more higher, though it can misrank them.", "The remaining notes are on the crystal's structure and ground state.", "The magnetic order is undecided, since the lowest states are too close to rank with confidence.", "Against the structure on which the magnetic orders were first compared, the lowest one's relaxation shifts atoms by up to 0.10 Å."]}, "run_times": {"this_property": ["Choice of a supercell, 2 runs: 1 to 2 s each on 16 vCPUs.", "The learned potential PET-OMat, relaxations of a supercell with an antisite pair, 2 runs (216 atoms): 3.7 min (3 defect positions) and 8.4 min (64 defect positions) on 16 vCPUs.", "r²SCAN relaxation in a fixed cell, 10 runs (216 atoms, 12 k-points, spin-polarised): from 5.2 min (4 steps) to 34 min (21 steps) on 16 vCPUs (AMD EPYC), summing to 2.1 h.", "r²SCAN single point, 10 runs (spin-polarised): from 33 s (72 atoms, 36 k-points) to 6.8 min (216 atoms, 12 k-points) on 16 vCPUs (AMD EPYC), summing to 48 min.", "r²SCAN single point (216 atoms, 12 k-points, spin-polarised): 1.7 h on 16 vCPUs (AMD EPYC).", "r²SCAN single point, 2 runs (216 atoms, 12 k-points, spin-polarised): 47 min to 2.7 h each on 32 vCPUs.", "r²SCAN single point, with its SCF unconverged, 2 runs (216 atoms, 12 k-points, spin-polarised): 77 to 99 min each on 16 vCPUs (AMD EPYC).", "r²SCAN relaxation in a fixed cell, with its SCF unconverged, 3 runs (216 atoms, 12 k-points, spin-polarised): from 3.5 h to 6.1 h (both of those: 7 steps) on 16 vCPUs (AMD EPYC), summing to 13 h.", "r²SCAN relaxation in a fixed cell (216 atoms, 12 k-points, spin-polarised, 11 steps): 5.6 h on 32 vCPUs (AMD EPYC).", "r²SCAN relaxation in a fixed cell, out of memory (216 atoms, 12 k-points, spin-polarised): 8 s on 32 vCPUs (AMD EPYC).", "r²SCAN single point, 2 runs (216 atoms, 108 k-points, spin-polarised): 24 to 25 min each on 32 vCPUs (Intel Xeon).", "r²SCAN single point, 4 runs (216 atoms, 12 k-points, spin-polarised): 4.8 to 6.5 min each on 16 vCPUs (AMD EPYC), summing to 22 min.", "r²SCAN relaxation in a fixed cell, 7 runs (216 atoms, 12 k-points, spin-polarised): from 5.5 min (5 steps) to 28 min (21 steps) on 16 vCPUs (AMD EPYC), summing to 85 min.", "Together these used 680 vCPU-hours.", "Its runs, timed or not, include those on the perfect crystal."]}}